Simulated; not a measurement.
{"formula": "Y4GaSeS2", "space_group": "P2/m", "property": "plasma frequency and Fermi velocity", "method": {"name": "r²SCAN", "program": "The DFT code and BoltzTraP2 26.3.1", "known_error": "In our tests on 28 metals, its plasma frequencies missed the measured ones by 13% in the median and were mostly too high, most of all in the magnets Fe and FeSn, at 1.7 and 2.6 times the measured."}, "notes": ["BoltzTraP2 interpolated the bands from 2232 irreducible k-points. The sums over the Fermi surface are at 300 K, without spin–orbit coupling. The plasma frequency is Drude's, unscreened. All electrons are taken to have one mean free path λ, which isn't calculated. Correlations that make electrons heavier are left out."], "structure": {"cell": {"a": 7.005, "b": 3.943, "c": 7.064, "beta": 108.86}, "sites": [["Y", "2m", 0.2558, 0, 0.7628], ["Y", "2n", 0.2544, 0.5, 0.2487], ["Ga", "1a", 0, 0, 0], ["Se", "1f", 0, 0.5, 0.5], ["S", "1e", 0.5, 0.5, 0], ["S", "1g", 0.5, 0, 0.5]], "relaxed_in": "r²SCAN", "starting_structure": "a calculated one from the Alexandria database"}, "values": {"plasma_frequency_eV": 3.6, "rms_fermi_velocity_1e5_m_per_s": 5.51, "resistivity_times_mean_free_path_1e-16_ohm_m2": 22.5, "lowest_plasma_frequency_eV": 3.27, "highest_plasma_frequency_eV": 3.99, "resistivity_times_mean_free_path_along_best_axis_1e-16_ohm_m2": 20.8, "resistivity_times_mean_free_path_along_worst_axis_1e-16_ohm_m2": 26.7}, "ground_state": {"method": "r²SCAN", "program": "dft", "energy_above_hull_meV_per_atom": 36, "magnetic_order": "none"}, "notes_on_the_results": {"notes": ["The plasma frequency is 3.99 eV at 5° from [10−1], 3.51 along b and 3.27 at 4° from [101], with a root mean square of 3.60. On their own k-mesh, these sums have 0.38 states per eV and atom at the Fermi level.", "The resistivity times λ is 20.8 × 10⁻¹⁶ Ω m² along b, 20.9 at 5° from [10−1] and 26.7 at 5° from [101], with a harmonic mean of 22.5."]}, "run_times": {"this_property": ["r²SCAN single point with band energies, 7 runs (8 atoms, 240 k-points): from 10 s (bands at 113 k-points) to 35 s (bands at 2,232 k-points) on 16 vCPUs (AMD EPYC), summing to 2.1 min.", "BoltzTraP2, band interpolation and Boltzmann transport, 4 runs (8 atoms): from 3 s (3 bands, 113 irreducible k-points) to 27 s (4 bands, 2,232 irreducible k-points) on 4 vCPUs (AMD EPYC), summing to 42 s.", "Together these used 37 vCPU-minutes."]}}